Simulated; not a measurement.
{"formula": "BaV(AsO4)2", "space_group": "C2/m", "property": "phonon spectrum", "method": {"name": "harmonic phonons by finite displacements in r²SCAN+U", "program": "Our DFT code for the forces and phonopy 4.13 for the interpolation, with our own scripts for the force constants and sums", "known_error": "In our tests of r²SCAN, 11 of 136 crystals with a measured structure had an imaginary mode, and in 7 crystals whose lowest mode was at 20i to 73i cm⁻¹, VASP's lay within 9 cm⁻¹ of it."}, "notes": ["The force constants are from frozen waves at 8 distinct wavevectors, on a superlattice that is at least 9 Å across.", "Its magnetic state has less symmetry than its space group, as has any distortion that comes with it, which can split modes, and where it makes two kinds of one named point, the softer is listed.", "The LO–TO splitting is from Born charges and ε∞ found by perturbation theory in our DFT code with PBEsol+U, on the crystal as relaxed in PBEsol+U, with a U of 2.4 eV on V, so the longitudinal modes and the highest frequency are less sure than the rest.", "The zone's boundary is listed only where a wave doubles the cell.", "The dispersion's lines are in the reciprocal axes of the conventional cell, and run from Γ up to the wave that doubles the primitive cell. A point with * is interpolated, which is least sure for the lowest branches, and can make a real mode imaginary. At ζ = 0 the longitudinal modes have their shift for that direction. On a superlattice under 10 Å across, a low mode with * can be off by half or more, as one was in our test of HfVGe. The moments make some equivalent directions unlike. Each line is only one of those, and its indices don't say which.", "A negative frequency is an imaginary one.", "Wavevectors q are in the reciprocal axes of the conventional cell.", "The remaining notes are on the crystal's structure and ground state.", "r²SCAN+U can choose the wrong magnetic order, or give one to a crystal that really has none.", "A U can give moments to a compound with one d electron that really has none, as it does the metal SrVO₃, and VO₂, whose ions really pair."], "caution": "Some of these results are doubtful; see the notes after them.", "structure": {"cell": {"a": 8.203, "b": 5.435, "c": 7.796, "beta": 95.17}, "sites": [["Ba", "2a", 0, 0, 0], ["V", "2c", 0, 0, 0.5], ["As", "4i", 0.3732, 0, 0.7], ["O", "4i", 0.2274, 0, 0.5316], ["O", "4i", 0.3124, 0, 0.8973], ["O", "8j", 0.0087, 0.2455, 0.3178]], "relaxed_in": "r²SCAN+U (U = 1 eV on V)", "starting_structure": "a calculated one from the Alexandria database"}, "values": {"has_imaginary_modes": true, "most_imaginary_frequency_cm-1": -15, "most_imaginary_at": "q = (1, 0, 1/2)", "highest_frequency_cm-1": 937, "optical_frequencies_at_gamma_cm-1": [58, 74, 117, 122, 130, 143, 159, 191, 200, 230, 250, 265, 274, 297, 335, 340, 361, 364, 388, 397, 420, 451, 458, 514, 534, 745, 749, 759, 776, 832, 873, 882, 918], "frequencies_at_zone_boundary_cm-1": {"q = (1, 0, 1/2)": [-15, 86, 89, 94, 118, 121, 129, 143, 150, 163, 191, 216, 229, 257, 261, 262, 290, 303, 304, 319, 371, 424, 427, 435, 465, 488, 497, 586, 745, 746, 775, 842, 844, 878, 878, 930], "q = (0, 0, 1/2)": [31, 51, 58, 58, 86, 91, 100, 153, 156, 163, 176, 221, 236, 241, 270, 277, 280, 343, 346, 360, 365, 388, 396, 416, 454, 472, 513, 582, 745, 748, 760, 775, 870, 882, 914, 917], "q = (1/2, 1/2, 0)": [33, 57, 76, 97, 103, 112, 144, 144, 169, 210, 223, 230, 238, 251, 264, 272, 280, 314, 318, 355, 359, 378, 391, 458, 469, 482, 493, 548, 740, 757, 777, 837, 845, 876, 878, 932], "q = (1, 0, 0)": [44, 62, 98, 100, 107, 116, 122, 145, 150, 170, 192, 207, 232, 261, 261, 275, 283, 290, 302, 341, 368, 427, 427, 444, 462, 469, 512, 581, 744, 745, 775, 841, 847, 872, 882, 935], "q = (1/2, 1/2, 1/2)": [57, 69, 72, 97, 98, 110, 145, 152, 161, 209, 210, 232, 240, 256, 266, 275, 278, 311, 316, 355, 360, 371, 393, 442, 463, 497, 500, 548, 740, 756, 779, 837, 838, 869, 886, 928]}, "dispersion_cm-1": {"(ζ, 0, 0)": {"ζ = 0": [0, 0, 0, 58, 77, 117, 122, 130, 143, 159, 191, 206, 230, 250, 274, 297, 308, 335, 361, 364, 376, 388, 397, 420, 451, 503, 514, 544, 745, 749, 776, 829, 857, 882, 910, 918], "ζ = 1/2*": [44, 54, 71, 81, 86, 107, 123, 134, 151, 161, 180, 216, 240, 245, 262, 278, 296, 319, 332, 352, 372, 408, 424, 425, 460, 465, 526, 567, 744, 745, 775, 837, 854, 875, 889, 936], "ζ = 1": [44, 62, 98, 100, 107, 116, 122, 145, 150, 170, 192, 207, 232, 261, 261, 275, 283, 290, 302, 341, 368, 427, 427, 444, 462, 469, 512, 581, 744, 745, 775, 841, 847, 872, 882, 935]}, "(0, ζ, 0)": {"ζ = 0": [0, 0, 0, 74, 74, 117, 122, 130, 149, 159, 191, 200, 230, 250, 265, 297, 335, 340, 361, 364, 388, 394, 397, 420, 458, 459, 514, 534, 749, 759, 776, 832, 865, 873, 882, 918], "ζ = 1/2*": [31, 58, 84, 104, 107, 118, 141, 153, 168, 204, 215, 229, 236, 251, 259, 280, 296, 312, 324, 347, 362, 368, 403, 451, 465, 480, 509, 538, 746, 753, 778, 835, 845, 870, 881, 927], "ζ = 1": [44, 62, 98, 100, 107, 116, 122, 145, 150, 170, 192, 207, 232, 261, 261, 275, 283, 290, 302, 341, 368, 427, 427, 444, 462, 469, 512, 581, 744, 745, 775, 841, 847, 872, 882, 935]}, "(0, 0, ζ)": {"ζ = 0": [0, 0, 0, 58, 74, 117, 122, 143, 159, 161, 191, 202, 230, 250, 265, 274, 297, 337, 345, 361, 364, 388, 397, 420, 451, 471, 514, 579, 745, 749, 759, 776, 869, 882, 908, 918], "ζ = 1/4*": [29, 30, 49, 52, 70, 110, 113, 148, 158, 162, 181, 214, 232, 246, 266, 275, 290, 340, 346, 360, 365, 388, 397, 418, 453, 471, 514, 581, 745, 748, 760, 775, 869, 882, 910, 918], "ζ = 1/2": [31, 51, 58, 58, 86, 91, 100, 153, 156, 163, 176, 221, 236, 241, 270, 277, 280, 343, 346, 360, 365, 388, 396, 416, 454, 472, 513, 582, 745, 748, 760, 775, 870, 882, 914, 917]}}, "density_of_states": {"bin_width_cm-1": 50, "percent_of_modes": [3, 9, 10, 7, 9, 9, 7, 7, 5, 6, 4, 2, 0, 0, 4, 5, 4, 7, 3], "percent_imaginary": "<0.1"}, "mean_frequency_cm-1": null, "zero_point_energy_meV_per_atom": null, "vibrational_entropy_J_per_K_mol_atoms": null, "isochoric_heat_capacity_J_per_K_mol_atoms": null}, "ground_state": {"method": "r²SCAN+U", "program": "our DFT code", "energy_above_hull_meV_per_atom": 0, "magnetic_order": "antiferromagnetic"}, "notes_on_the_results": {"notes": ["There are imaginary modes at 1 of the 8 wavevectors that were calculated. The lowest calculated mode is 15i cm⁻¹ at q = (1, 0, 1/2). It has 73% of its kinetic energy on Ba and 25% on O, and moves the atoms mostly along b. Ba moves furthest. So the crystal would probably distort at 0 K, unless zero-point motion prevents it. Heat can make such a structure stable, which harmonic phonons can't show.", "The optical frequencies at Γ are without the shift of the longitudinal modes, which takes none above the highest.", "The sums over the modes don't count as values, since they need every mode to be real. With every imaginary mode taken as a real one of the same size, the sums over the zone give a mean frequency of 391 cm⁻¹, a zero-point energy of 72.7 meV per atom, and at 298 K an entropy of 20.6 and a heat capacity of 18.2 J/(K·mol of atoms). The lowest gap in the spectrum runs from 586 to 740 cm⁻¹.", "The forces are those of its calculated antiferromagnetic order at 0 K."]}, "run_times": {"this_property": ["Our DFT code, r²SCAN+U single point, 178 runs (spin-polarised): from 19 s (24 atoms, 72 k-points) to 2.5 min (48 atoms, 36 k-points) on 16 vCPUs, summing to 1.9 h.", "Our DFT code, PBEsol+U single point, 3 runs (24 atoms, spin-polarised): from 9 s (32 k-points) to 22 s (112 k-points) on 16 vCPUs (AMD EPYC), summing to 41 s.", "Our DFT code, PBEsol+U single point, 2 runs (24 atoms, 16 k-points, spin-polarised, light settings): 9 to 16 s each on 4 vCPUs (AMD EPYC).", "Our DFT code, PBEsol+U search for the lowest filling of the orbitals, 2 runs (24 atoms, 8 k-points, spin-polarised, light settings): 9 to 63 s each on 4 vCPUs (AMD EPYC).", "Our DFT code, PBEsol+U relaxation (24 atoms, 32 k-points, spin-polarised, 8 steps): 22 s on 16 vCPUs (AMD EPYC).", "Our DFT code, PBEsol+U single point with band energies, 3 runs (24 atoms, 112 k-points, spin-polarised): from 28 s (bands at 30 k-points) to 54 s (bands at 131 k-points) on 16 vCPUs (AMD EPYC), summing to 1.9 min.", "Our DFT code, PBEsol+U DFPT permittivity and Born charges with their ground state (24 atoms, 72 k-points, further k-points of its own for the field's response, spin-polarised): 95 s on 16 vCPUs (AMD EPYC).", "phonopy, phonon spectrum and thermal properties from given force constants (12 atoms): 14 s on 4 vCPUs (Intel Xeon).", "phonopy, phonon density of states from given force constants (12 atoms): 6 s on 4 vCPUs (Intel Xeon).", "phonopy, phonon dispersion from given force constants (12 atoms): 2 s on 4 vCPUs (Intel Xeon).", "Together these used 32 vCPU-hours."]}}